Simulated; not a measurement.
{"series": "The resistance of grain boundaries in Ag (fcc): symmetric tilt about [001]", "what_changes": "the tilt angle, which is 0° on (100). A member keeps its usual name, which may be another description of the same boundary.", "about": "These values are gathered from the members' own records, and the series may have further members that aren't given here. A pair of members is compared in the methods that have both. The methods disagree on it if two put it in opposite orders, each by more than any stated margin, and it's otherwise too close to tell if one is within that margin. Signs are counted likewise. A percentage is null where the mean size is within the margin. Agreement between methods doesn't show that they're right.", "quantities": [{"quantity": "the specific resistance at 300 K, in fΩ m²", "methods_and_checks": ["Landauer transmission from plane-wave DFT, in r²SCAN, PBEsol and LAK (the meta-GGA of Lebeda, Aschebrock and Kümmel), across one flat, ordered boundary that r²SCAN relaxed from potentials' proposals. The resistance leaves out the perfect crystals' ballistic one. This method missed its lab check. As a share of what measured polycrystals show for each boundary crossed, which is itself uncertain by up to twofold, the median resistance of clean coincidence boundaries was about 90% in Al, 20% in Cu and 20% in Ni. Against less certain measurements it was about 50% in Au and 80% in Mo. Aluminium's coherent twin resisted 9 times as much as in its one measurement, in each of two programs. Earlier studies by this method missed too, as real boundaries in bulk metals resisted more than the calculated ones."], "members": [{"member": "Σ37 (610)[001] symmetric tilt boundary, at 18.9°", "r²SCAN": 0.0819, "PBEsol": 0.0885, "LAK": 0.0781}, {"member": "Σ13 (510)[001] symmetric tilt boundary, at 22.6°", "r²SCAN": 0.122, "PBEsol": 0.134, "LAK": 0.114}, {"member": "Σ17 (410)[001] symmetric tilt boundary, at 28.1°", "r²SCAN": 0.125, "PBEsol": 0.135, "LAK": 0.12}, {"member": "Σ5 (310)[001] symmetric tilt boundary, at 36.9°", "r²SCAN": 0.148, "PBEsol": 0.159, "LAK": 0.142}, {"member": "Σ5 (210)[001] symmetric tilt boundary, at 53.1°", "r²SCAN": 0.189, "PBEsol": 0.208, "LAK": 0.18}, {"member": "Σ17 (530)[001] symmetric tilt boundary, at 61.9°", "r²SCAN": 0.134, "PBEsol": 0.142, "LAK": 0.129}, {"member": "Σ13 (320)[001] symmetric tilt boundary, at 67.4°", "r²SCAN": 0.117, "PBEsol": 0.125, "LAK": 0.113}, {"member": "Σ25 (430)[001] symmetric tilt boundary, at 73.7°", "r²SCAN": 0.0893, "PBEsol": 0.094, "LAK": 0.0862}, {"member": "Σ41 (540)[001] symmetric tilt boundary, at 77.3°", "note": "Few or none of the search's random starts led straight to this form, so a lower one may well exist. The bicrystal in which it was searched was distorted even in its grains' middles, so thicker grains may have another form.", "r²SCAN": 0.0728, "PBEsol": 0.0742, "LAK": 0.0715}], "agreement": {"margin": 0.02, "all methods": {"on_each_member's_sign": {"agree": 9, "disagree": 0}, "on_each_pair's_order": {"agree": 26, "disagree": 0, "too_close_to_tell": 10}}, "PBEsol against r²SCAN": {"on_each_member's_sign": {"agree": 9, "disagree": 0}, "on_each_pair's_order": {"agree": 26, "disagree": 0, "too_close_to_tell": 10}, "mean_difference": 0.00897, "mean_absolute_difference_as_percent_of_the_mean_size": 7.5, "mean_absolute_difference_in_changes_between_members_as_percent_of_their_mean_size": 13.6}, "LAK against r²SCAN": {"on_each_member's_sign": {"agree": 9, "disagree": 0}, "on_each_pair's_order": {"agree": 26, "disagree": 0, "too_close_to_tell": 10}, "mean_difference": -0.00502, "mean_absolute_difference_as_percent_of_the_mean_size": 4.2, "mean_absolute_difference_in_changes_between_members_as_percent_of_their_mean_size": 6.7}}}]}